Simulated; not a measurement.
{"step": "CHCHCHCHCCH* + O* → CHCHCCHCCH* + OH*", "face": "Ir(100)", "about": "Part of a network of reactions for the thermal atomic layer deposition of Ir on itself. The slab was cut from the crystal at rev-vdW-DF2's lattice (a = 3.859 Å), and is 7.7 Å thick, with its lowest 60% of atoms held. In rev-vdW-DF2 its surface energy is 22% above that of the lowest face that was tried, (111). In rev-vdW-DF2's tests of this slab with Cl, CO and an adatom, a finer k-mesh than the energies' moved an energy of adsorption by up to 0.009 eV (0.5%), a wider cell (where the site was the same) by 0.02 eV (0.9%), and more held layers by 0.06 eV (3.3%), where the percentages are of those energies' mean size. This face is as it was cut. A real clean Ir(100) takes on a denser, nearly hexagonal top layer, which many adsorbates undo, and which wasn't calculated.", "method": "Plane-wave PAW DFT in our DFT code. rev-vdW-DF2 made the structures and vibrations, from starts that learned potentials proposed, and r²SCAN+rVV10, optB88-vdW and RPBE are single points on those structures. optB88-vdW is close kin to rev-vdW-DF2, so their agreement shows little, and RPBE has no dispersion, so it binds large fragments too weakly. A star marks what is adsorbed. Each fragment is alone in its cell on a clean face, where a film that grows is crowded and rough. Energies are electronic, with no zero-point energy unless they say so. The slab is Ir80, with its lowest 48 atoms held, in a cell of 1.19 nm² by 25 Å, with a dipole correction. Its k-mesh is 2×2 shifted for structures and 3×3 shifted for energies, which are extrapolated from a Gaussian smearing of 0.2 eV. Each energy had a search for lower electronic states. rev-vdW-DF2's also tested for a magnet, and the other methods have spin only where it found one. Wavenumbers are with the slab held still, so by the reduced mass the stretch of a bond to one of its atoms is too low, by up to about half where that atom is much the lighter. Reactants and products are each at their lowest found, and apart, from runs that aren't among those timed here. Atoms count as bonded within 1.22 times the sum of their covalent radii plus 0.1 Å, and hollows of different stacking aren't told apart.", "search": "The learned potential PET-MAD began 18 scans and 40 guesses with the bonds half made, and refined the lowest, which it also tried at 24 other places. Another learned potential climbed from 32 copies of the lowest tops. DFT tried 1 of the lowest paths, and a lower one may exist. Moves between sites and conformers are taken to be faster than the step. One calculator jumped between all these structures, which is the likely cause of any warning on its trajectory's energy.", "known_errors": ["Against 15 barriers of small molecules on Ru, Rh, Ir and NiAl, derived from measurements (three are those of functionals that match molecular beams, one of them RPBE), the mean absolute error was 0.41 eV (46% of the mean size) in rev-vdW-DF2, 0.50 (55%) in r²SCAN+rVV10, 0.35 (39%) in optB88-vdW and 0.16 (18%) in RPBE. On average rev-vdW-DF2 put the 7 from the gas 0.56 eV (77%) too low, the 5 splittings on the surface 0.29 eV (31%) too low and the 3 recombinations 0.28 eV (22%) too high. In rev-vdW-DF2, 29 differences between them of over 0.2 eV (0.87 on average) were 58% off, and 86% had the right sign. So rev-vdW-DF2 missed our pass mark (0.2 eV and 25%, with differences under 50% off and 85% right in sign). RPBE met it. Trends between faces are barely tested. No measured case had a halogen, a precursor or a large ligand, or was on Mo or a silicide.", "A random 162 steps were searched again on PET-MAD alone, about three times as hard and from another seed. In rev-vdW-DF2 its top was over 0.1 eV lower (about 14% of a typical barrier) in 24, and that much higher in 11. Only 10 of the lower ones were converged saddles that lead to the products, and those were at most 0.5 eV lower.", "As a test of the program alone, VASP made r²SCAN+rVV10 single points on the same structures for 1099 steps of smaller fragments without spin. Its barriers differed from our DFT code's by a mean 0.004 eV (0.6% of their mean size), and by at most 0.03."], "outcome": "The top is a saddle that was converged on DFT's forces, with a negative curvature along its mode. DFT relaxations from its two sides gave the structures before and after it. Those could stop at 0.05 eV/Å, so either may be a shelf and no true minimum.", "top_above_the_reactants_eV": {"rev-vdW-DF2": 1.28, "r²SCAN+rVV10": 1.27, "optB88-vdW": 1.38, "RPBE": 1.4, "range": "0.13 eV, 10% of their mean size (0.11 eV without RPBE)"}, "reaction_energy_eV": {"rev-vdW-DF2": -0.12, "r²SCAN+rVV10": -0.21, "optB88-vdW": -0.05, "RPBE": -0.08, "range": "0.16 eV, 139% of their mean size (0.16 eV without RPBE)", "signs": "agree"}, "rates": {"about": "By transition-state theory, at kT/h over the highest in free energy of the top and the two sides, with no tunnelling, diffusion or count of equivalent paths. Where two fragments meet, a constant is per site, and is to be multiplied by both coverages. The adsorbate's atoms vibrate harmonically on a rigid slab, with imaginary modes and those under 50 cm⁻¹ raised to that, which understates the entropy of what is loosely bound.", "°C": [200, 300, 400], "forward": {"rev-vdW-DF2_zero_point_change_to_the_top_eV": -0.16, "rev-vdW-DF2_prefactor_over_the_top_at_300_°C_per_s": "5.3e+12", "log10_rate_constant_per_s": {"rev-vdW-DF2": [0.8, 2.9, 4.4], "r²SCAN+rVV10": [0.9, 3.0, 4.5], "optB88-vdW": [-0.3, 2.0, 3.6], "RPBE": [-0.6, 1.8, 3.5], "range": [1.5, 1.2, 1.0], "range_without_RPBE": [1.2, 1.0, 0.9]}}, "backward": {"rev-vdW-DF2_zero_point_change_to_the_top_eV": -0.11, "rev-vdW-DF2_prefactor_over_the_top_at_300_°C_per_s": "3.5e+12", "log10_rate_constant_per_s": {"rev-vdW-DF2": [-1.1, 1.3, 3.0], "r²SCAN+rVV10": [-2.0, 0.6, 2.3], "optB88-vdW": [-1.5, 1.0, 2.7], "RPBE": [-2.1, 0.5, 2.3], "range": [1.0, 0.8, 0.7], "range_without_RPBE": [0.9, 0.7, 0.7]}}}, "in_rev-vdW-DF2": {"apart": {"CHCHCHCHCCH*": "C to 2 Ir (×3); C to 1 Ir (×3)", "O*": "O to 2 Ir", "CHCHCCHCCH*": "C to 2 Ir (×4); C to 1 Ir (×2)", "OH*": "O to 2 Ir"}, "along_the_path": {"before": {"eV_against_the_top_on_the_structures_mesh": -0.73, "parting_C6–H7_Å": 1.09, "forming_H7–O12_Å": 2.47, "bonded": "C to 2 Ir (×3); C to 1 Ir (×3); O to 2 Ir"}, "top": {"eV_against_the_top_on_the_structures_mesh": 0.0, "parting_C6–H7_Å": 1.34, "forming_H7–O12_Å": 1.3, "bonded": "C to 2 Ir (×4); C to 1 Ir (×2); O to 2 Ir"}, "after": {"eV_against_the_top_on_the_structures_mesh": -0.9, "parting_C6–H7_Å": 2.48, "forming_H7–O12_Å": 0.98, "bonded": "C to 2 Ir (×4); C to 1 Ir (×2); O to 2 Ir"}}, "at_the_top": {"bonds_to_the_slab_Å": {"C1–Ir(s)": [2.07, 2.12], "C3–Ir(s)": [2.07, 2.16], "C4–Ir(s)": [2.12], "C6–Ir(s)": [2.19, 2.26], "C8–Ir(s)": [2.33], "C10–Ir(s)": [2.09, 2.09], "O12–Ir(s)": [1.97, 2.07]}, "own_bonds_Å": {"C1–C3": 1.45, "C3–C4": 1.44, "C4–C6": 1.46, "C6–H7": 1.34, "C6–C8": 1.46, "C8–C10": 1.47}, "bader_charge_e": -1.3, "bader_charges_e": {"C1": -0.23, "C3": -0.19, "C4": -0.06, "C6": -0.34, "C8": -0.07, "C10": -0.26, "O12": -0.83}, "work_function_eV": {"clean": 5.81, "with_it": 4.99}, "d_band_centre_of_the_bonded_atoms_when_clean_eV": -2.02, "largest_move_of_a_slab_atom_Å": 0.25, "wavenumbers_cm-1": "1441i 198 244 307 336 360 378 393 423 453 474 488 512 554 573 624 663 737 754 844 870 939 1016 1042 1062 1114 1122 1174 1216 1281 1314 1434 2995 3011 3031 3032", "structure_Å": "C1 0.00 0.00 1.55; H2 -0.55 -0.02 2.50; C3 1.45 -0.08 1.51; C4 2.23 -1.12 2.12; H5 1.77 -1.83 2.82; C6 3.63 -1.30 1.76; H7 3.98 -0.01 1.81; C8 4.32 -2.57 1.98; H9 5.11 -2.60 2.74; C10 3.71 -3.86 1.62; H11 3.76 -4.64 2.39; O12 3.83 1.25 1.55; Ir(s) -0.51 -1.40 0.04; Ir(s) -0.48 1.34 0.05; Ir(s) 2.18 -1.48 0.04; Ir(s) 2.23 1.36 0.24; Ir(s) 5.06 -1.41 0.10; Ir(s) 2.31 -4.14 0.10; Ir(s) 5.05 -4.16 0.05; Ir(s) 5.11 1.37 0.06"}}, "run_times": ["a search for a fragment's poses with the learned potential PET-MAD (91 atoms): 907 s on 16 vCPUs (Intel Xeon).", "a search for a step's saddles with the learned potential PET-MAD (92 atoms): 625 s on 16 vCPUs (AMD EPYC).", "rev-vdW-DF2 search for a saddle and its ends in our DFT code, with the learned potential PET-MAD choosing the steps (92 atoms): 906 s on 16 vCPUs (Intel Xeon).", "rev-vdW-DF2 relaxation of a slab in our DFT code (80 atoms): 58 s on 16 vCPUs (Intel Xeon).", "rev-vdW-DF2 single point on a slab in our DFT code, with a search for lower electronic states, 3 runs (80 to 92 atoms): 29 to 641 s each on 16 vCPUs (AMD EPYC).", "r²SCAN+rVV10 single point on a slab in our DFT code, with a search for lower electronic states, 2 runs (80 to 92 atoms): 193 to 234 s each on 16 vCPUs (AMD EPYC).", "optB88-vdW single point on a slab in our DFT code, with a search for lower electronic states, 2 runs (80 to 92 atoms): 49 to 231 s each on 16 vCPUs (AMD EPYC, Intel Xeon).", "RPBE single point on a slab in our DFT code, with a search for lower electronic states, 2 runs (80 to 92 atoms): 56 to 58 s each on 16 vCPUs (AMD EPYC, Intel Xeon).", "searches for saddles and their ends with a learned potential, and not DFT (92 atoms): 21 s on one shared H100.", "rev-vdW-DF2 force constants of an adsorbate by finite differences in our DFT code, 2 runs (92 atoms): 894 to 1,626 s each on 16 vCPUs (Intel Xeon)."]}